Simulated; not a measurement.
{"material": "amorphous Al₀.₇Nb₀.₃O₁.₈ on GaN", "family": "amorphous insulators on GaN and silicon carbide", "design": {"channel": "GaN", "host": "Al", "guest": "Nb", "share": 0.3, "nitrogen": 0}, "what": "one periodic stack of amorphous Al₀.₇Nb₀.₃O₁.₈ and GaN(0001), with two interfaces", "formula": "Al28Ga120Nb12H18N120O81", "method": "Quenched from the melt with the learned potential PET-MAD, and partly relaxed in r²SCAN with the channel's inner planes held. The barriers use this stack's line-up, HSE06 edges for the channel, and dielectric-dependent PBE0 edges for the vibrating glass. The channel is two mirrored halves, whose backs are capped with hydrogen and face each other across a gap.", "check_against_measurements": {"summary": "Barriers for holes were compared with 18 photoemission values from three groups, mostly of simple oxides on GaN. A change of insulator within one group's values was 0.63 eV off, against 1.03 eV for predicting no change, but among the metal oxides alone it was hardly better than predicting no change. Barriers for electrons failed the same check (1.6 eV off, no better than no change), and oxynitrides, the interface's own dipole and the other properties are unchecked.", "properties": {"barrier for holes": {"bar": "missed, with an error in a change of 0.63 eV, where 0.5 was allowed and predicting no change gives 1.03", "least_change_taken_as_resolved": "0.65 eV"}}, "failed": {"barrier for electrons": "an error in a change of 1.63 eV, against a bar of 0.50 and 1.60 for predicting no change"}}, "known_limit": "Against 12 measured cases on GaN and SiC, ten of this method's conduction edges were within about 0.8 eV, as often high as low. MgO's was about 3 eV too low, and that of an oxide of Al and Ti 1.5 eV too high. So a change in the barrier for electrons between insulators was no better than predicting none.", "caveats": ["By our own rule, a cell is partly crystallised if its cations' strongest Bragg peak is over half a perfect crystal's. Glassy ones have 0.15 to 0.4 of it, and some lie between.", "The hybrid's gaps of these glasses can miss those of real films by about 2 eV either way. Silica's is 9.9 eV against a measured 8.9 (Afanas'ev and Stesmans, 2000), and MgO's barriers on GaN are 2.3 eV for holes and 0.1 for electrons, against a measured 1.2 and 2.8 (Supardan and colleagues, 2019)."], "against_photoemission": "This very pair wasn't compared. In the check's Al₂O₃ on GaN, the insulator's conduction edge over the channel's valence edge is 0.13 eV above the median of 3 series of measurements (whose values span 0.8 eV), and the barrier for holes is within 0.1 eV of the median of 2 series of measurements (whose values span 0.8 eV). This design may miss by another amount.", "quench_ps": 13.8, "partly_crystallised": false, "strongest_bragg_peak_of_the_cations": 0.329, "barriers_ev": {"electrons": 1.28, "holes": 1.558}, "r2scan_gap_at_one_k_point_ev": 1.947, "largest_force_left_ev_angstrom": 0.037, "structure_from_learned_potential": {"lattice_angstrom": [[9.567, 5.524, 0.0], [-9.567, 5.524, 0.0], [0.0, 0.0, 45.347]], "sites_fractional": [["Ga", 0.0009, 0.5087, 0.6196], ["Ga", 0.1664, 0.8376, 0.6177], ["Ga", 0.0004, 0.0029, 0.6193], ["Ga", 0.1612, 0.333, 0.6188], ["Ga", 0.3342, 0.6675, 0.6191], ["Ga", 0.3337, 0.165, 0.6197], ["Ga", 0.4962, 0.4943, 0.6182], ["Ga", 0.6696, 0.837, 0.6166], ["Ga", 0.5006, 0.994, 0.6191], ["Ga", 0.6631, 0.3253, 0.6172], ["Ga", 0.829, 0.6679, 0.619], ["Ga", 0.8333, 0.1676, 0.616], ["N", 0.169, 0.671, 0.6046], ["N", 0.3365, 0.0004, 0.6051], ["N", 0.17, 0.1696, 0.605], ["N", 0.3306, 0.4981, 0.6053], ["N", 0.4994, 0.8303, 0.6036], ["N", 0.4988, 0.3296, 0.6041], ["N", 0.6626, 0.6636, 0.6048], ["N", 0.8356, 0.0022, 0.6032], ["N", 0.6643, 0.1613, 0.6033], ["N", 0.8293, 0.4994, 0.606], ["N", 0.9963, 0.8335, 0.6044], ["N", 0.9974, 0.34, 0.604], ["Ga", 0.1673, 0.6672, 0.5616], ["Ga", 0.3343, 0.0004, 0.5618], ["Ga", 0.1674, 0.1672, 0.5619], ["Ga", 0.3328, 0.4998, 0.5619], ["Ga", 0.4996, 0.8329, 0.5611], ["Ga", 0.4993, 0.3324, 0.5613], ["Ga", 0.6662, 0.6659, 0.5615], ["Ga", 0.8341, 0.0003, 0.5608], ["Ga", 0.6661, 0.1655, 0.5608], ["Ga", 0.8332, 0.5001, 0.562], ["Ga", 0.9993, 0.8337, 0.5616], ["Ga", 1.0, 0.3348, 0.5613], ["N", 0.0, 0.5, 0.5473], ["N", 0.1667, 0.8333, 0.5473], ["N", 0.0, 0.0, 0.5473], ["N", 0.1667, 0.3333, 0.5473], ["N", 0.3333, 0.6667, 0.5473], ["N", 0.3333, 0.1667, 0.5473], ["N", 0.5, 0.5, 0.5473], ["N", 0.6667, 0.8333, 0.5473], ["N", 0.5, 0.0, 0.5473], ["N", 0.6667, 0.3333, 0.5473], ["N", 0.8333, 0.6667, 0.5473], ["N", 0.8333, 0.1667, 0.5473], ["Ga", 0.0, 0.5, 0.5042], ["Ga", 0.1667, 0.8333, 0.5042], ["Ga", 0.0, 0.0, 0.5042], ["Ga", 0.1667, 0.3333, 0.5042], ["Ga", 0.3333, 0.6667, 0.5042], ["Ga", 0.3333, 0.1667, 0.5042], ["Ga", 0.5, 0.5, 0.5042], ["Ga", 0.6667, 0.8333, 0.5042], ["Ga", 0.5, 0.0, 0.5042], ["Ga", 0.6667, 0.3333, 0.5042], ["Ga", 0.8333, 0.6667, 0.5042], ["Ga", 0.8333, 0.1667, 0.5042], ["N", 0.1667, 0.6667, 0.4901], ["N", 0.3333, 1.0, 0.4901], ["N", 0.1667, 0.1667, 0.4901], ["N", 0.3333, 0.5, 0.4901], ["N", 0.5, 0.8333, 0.4901], ["N", 0.5, 0.3333, 0.4901], ["N", 0.6667, 0.6667, 0.4901], ["N", 0.8333, 1.0, 0.4901], ["N", 0.6667, 0.1667, 0.4901], ["N", 0.8333, 0.5, 0.4901], ["N", 0.0, 0.8333, 0.4901], ["N", 1.0, 0.3333, 0.4901], ["Ga", 0.1667, 0.6667, 0.4469], ["Ga", 0.3333, 1.0, 0.4469], ["Ga", 0.1667, 0.1667, 0.4469], ["Ga", 0.3333, 0.5, 0.4469], ["Ga", 0.5, 0.8333, 0.4469], ["Ga", 0.5, 0.3333, 0.4469], ["Ga", 0.6667, 0.6667, 0.4469], ["Ga", 0.8333, 1.0, 0.4469], ["Ga", 0.6667, 0.1667, 0.4469], ["Ga", 0.8333, 0.5, 0.4469], ["Ga", 0.0, 0.8333, 0.4469], ["Ga", 1.0, 0.3333, 0.4469], ["N", 0.0, 0.5, 0.4328], ["N", 0.1667, 0.8333, 0.4328], ["N", 0.0, 0.0, 0.4328], ["N", 0.1667, 0.3333, 0.4328], ["N", 0.3333, 0.6667, 0.4328], ["N", 0.3333, 0.1667, 0.4328], ["N", 0.5, 0.5, 0.4328], ["N", 0.6667, 0.8333, 0.4328], ["N", 0.5, 0.0, 0.4328], ["N", 0.6667, 0.3333, 0.4328], ["N", 0.8333, 0.6667, 0.4328], ["N", 0.8333, 0.1667, 0.4328], ["Ga", 0.0, 0.5, 0.3896], ["Ga", 0.1667, 0.8333, 0.3896], ["Ga", 0.0, 0.0, 0.3896], ["Ga", 0.1667, 0.3333, 0.3896], ["Ga", 0.3333, 0.6667, 0.3896], ["Ga", 0.3333, 0.1667, 0.3896], ["Ga", 0.5, 0.5, 0.3896], ["Ga", 0.6667, 0.8333, 0.3896], ["Ga", 0.5, 0.0, 0.3896], ["Ga", 0.6667, 0.3333, 0.3896], ["Ga", 0.8333, 0.6667, 0.3896], ["Ga", 0.8333, 0.1667, 0.3896], ["N", 0.1667, 0.6667, 0.3755], ["N", 0.3333, 1.0, 0.3755], ["N", 0.1667, 0.1667, 0.3755], ["N", 0.3333, 0.5, 0.3755], ["N", 0.5, 0.8333, 0.3755], ["N", 0.5, 0.3333, 0.3755], ["N", 0.6667, 0.6667, 0.3755], ["N", 0.8333, 1.0, 0.3755], ["N", 0.6667, 0.1667, 0.3755], ["N", 0.8333, 0.5, 0.3755], ["N", 0.0, 0.8333, 0.3755], ["N", 1.0, 0.3333, 0.3755], ["H", 0.3333, 1.0, 0.353], ["H", 0.1667, 0.1667, 0.353], ["H", 0.3333, 0.5, 0.353], ["H", 0.5, 0.8333, 0.353], ["H", 0.6667, 0.6667, 0.353], ["H", 0.6667, 0.1667, 0.353], ["H", 0.8333, 0.5, 0.353], ["H", 0.0, 0.8333, 0.353], ["H", 1.0, 0.3333, 0.353], ["Ga", 0.9994, 0.5016, 0.0023], ["Ga", 0.1675, 0.8345, 0.0004], ["Ga", 0.998, 0.9929, 0.9987], ["Ga", 0.1611, 0.3302, 0.0004], ["Ga", 0.3295, 0.6616, 0.002], ["Ga", 0.3278, 0.1635, 0.0005], ["Ga", 0.4942, 0.4947, 0.9964], ["Ga", 0.657, 0.8363, 0.997], ["Ga", 0.4907, 0.9985, 0.003], ["Ga", 0.6693, 0.3296, 0.9977], ["Ga", 0.8315, 0.6646, 0.9987], ["Ga", 0.8305, 0.1635, 0.9987], ["N", 0.167, 0.6688, 0.0156], ["N", 0.3237, 0.0009, 0.0166], ["N", 0.159, 0.163, 0.0142], ["N", 0.3315, 0.4938, 0.0142], ["N", 0.495, 0.83, 0.0153], ["N", 0.5008, 0.332, 0.0118], ["N", 0.6613, 0.6664, 0.0103], ["N", 0.8303, 0.9949, 0.0122], ["N", 0.6654, 0.1634, 0.0141], ["N", 0.8295, 0.4996, 0.0139], ["N", 0.996, 0.8286, 0.0142], ["N", 0.9949, 0.3299, 0.0148], ["Ga", 0.1671, 0.6676, 0.0578], ["Ga", 0.3315, 1.0, 0.0583], ["Ga", 0.1653, 0.1658, 0.057], ["Ga", 0.3335, 0.4988, 0.0571], ["Ga", 0.5, 0.8328, 0.0575], ["Ga", 0.5007, 0.3335, 0.0559], ["Ga", 0.6656, 0.6669, 0.0554], ["Ga", 0.833, 0.9992, 0.056], ["Ga", 0.6675, 0.167, 0.0569], ["Ga", 0.8325, 0.5, 0.0569], ["Ga", 0.9997, 0.8329, 0.0569], ["Ga", 0.9993, 0.3323, 0.0573], ["N", 0.0, 0.5, 0.0714], ["N", 0.1667, 0.8333, 0.0714], ["N", 0.0, 0.0, 0.0714], ["N", 0.1667, 0.3333, 0.0714], ["N", 0.3333, 0.6667, 0.0714], ["N", 0.3333, 0.1667, 0.0714], ["N", 0.5, 0.5, 0.0714], ["N", 0.6667, 0.8333, 0.0714], ["N", 0.5, 0.0, 0.0714], ["N", 0.6667, 0.3333, 0.0714], ["N", 0.8333, 0.6667, 0.0714], ["N", 0.8333, 0.1667, 0.0714], ["Ga", 0.0, 0.5, 0.1145], ["Ga", 0.1667, 0.8333, 0.1145], ["Ga", 0.0, 0.0, 0.1145], ["Ga", 0.1667, 0.3333, 0.1145], ["Ga", 0.3333, 0.6667, 0.1145], ["Ga", 0.3333, 0.1667, 0.1145], ["Ga", 0.5, 0.5, 0.1145], ["Ga", 0.6667, 0.8333, 0.1145], ["Ga", 0.5, 0.0, 0.1145], ["Ga", 0.6667, 0.3333, 0.1145], ["Ga", 0.8333, 0.6667, 0.1145], ["Ga", 0.8333, 0.1667, 0.1145], ["N", 0.1667, 0.6667, 0.1287], ["N", 0.3333, 1.0, 0.1287], ["N", 0.1667, 0.1667, 0.1287], ["N", 0.3333, 0.5, 0.1287], ["N", 0.5, 0.8333, 0.1287], ["N", 0.5, 0.3333, 0.1287], ["N", 0.6667, 0.6667, 0.1287], ["N", 0.8333, 1.0, 0.1287], ["N", 0.6667, 0.1667, 0.1287], ["N", 0.8333, 0.5, 0.1287], ["N", 0.0, 0.8333, 0.1287], ["N", 1.0, 0.3333, 0.1287], ["Ga", 0.1667, 0.6667, 0.1718], ["Ga", 0.3333, 1.0, 0.1718], ["Ga", 0.1667, 0.1667, 0.1718], ["Ga", 0.3333, 0.5, 0.1718], ["Ga", 0.5, 0.8333, 0.1718], ["Ga", 0.5, 0.3333, 0.1718], ["Ga", 0.6667, 0.6667, 0.1718], ["Ga", 0.8333, 1.0, 0.1718], ["Ga", 0.6667, 0.1667, 0.1718], ["Ga", 0.8333, 0.5, 0.1718], ["Ga", 0.0, 0.8333, 0.1718], ["Ga", 1.0, 0.3333, 0.1718], ["N", 0.0, 0.5, 0.1859], ["N", 0.1667, 0.8333, 0.1859], ["N", 0.0, 0.0, 0.1859], ["N", 0.1667, 0.3333, 0.1859], ["N", 0.3333, 0.6667, 0.1859], ["N", 0.3333, 0.1667, 0.1859], ["N", 0.5, 0.5, 0.1859], ["N", 0.6667, 0.8333, 0.1859], ["N", 0.5, 0.0, 0.1859], ["N", 0.6667, 0.3333, 0.1859], ["N", 0.8333, 0.6667, 0.1859], ["N", 0.8333, 0.1667, 0.1859], ["Ga", 0.0, 0.5, 0.2291], ["Ga", 0.1667, 0.8333, 0.2291], ["Ga", 0.0, 0.0, 0.2291], ["Ga", 0.1667, 0.3333, 0.2291], ["Ga", 0.3333, 0.6667, 0.2291], ["Ga", 0.3333, 0.1667, 0.2291], ["Ga", 0.5, 0.5, 0.2291], ["Ga", 0.6667, 0.8333, 0.2291], ["Ga", 0.5, 0.0, 0.2291], ["Ga", 0.6667, 0.3333, 0.2291], ["Ga", 0.8333, 0.6667, 0.2291], ["Ga", 0.8333, 0.1667, 0.2291], ["N", 0.1667, 0.6667, 0.2432], ["N", 0.3333, 1.0, 0.2432], ["N", 0.1667, 0.1667, 0.2432], ["N", 0.3333, 0.5, 0.2432], ["N", 0.5, 0.8333, 0.2432], ["N", 0.5, 0.3333, 0.2432], ["N", 0.6667, 0.6667, 0.2432], ["N", 0.8333, 1.0, 0.2432], ["N", 0.6667, 0.1667, 0.2432], ["N", 0.8333, 0.5, 0.2432], ["N", 0.0, 0.8333, 0.2432], ["N", 1.0, 0.3333, 0.2432], ["H", 0.3333, 1.0, 0.2657], ["H", 0.1667, 0.1667, 0.2657], ["H", 0.3333, 0.5, 0.2657], ["H", 0.5, 0.8333, 0.2657], ["H", 0.6667, 0.6667, 0.2657], ["H", 0.6667, 0.1667, 0.2657], ["H", 0.8333, 0.5, 0.2657], ["H", 0.0, 0.8333, 0.2657], ["H", 1.0, 0.3333, 0.2657], ["Nb", 0.1119, 0.5348, 0.83], ["Al", 0.3555, 0.8738, 0.8391], ["Al", 0.3478, 0.7023, 0.8903], ["O", 0.4413, 0.6322, 0.9091], ["O", 0.6252, 0.0521, 0.9234], ["Al", 0.7379, 0.7551, 0.6822], ["Nb", 0.5813, 0.5242, 0.8505], ["O", 0.6053, 0.52, 0.899], ["Al", 0.204, 0.8048, 0.7248], ["O", 0.1398, 0.797, 0.9599], ["O", 0.2703, 0.4673, 0.703], ["O", 0.5317, 0.9754, 0.6594], ["O", 0.5638, 0.5225, 0.7541], ["O", 0.97, 0.897, 0.8291], ["Nb", 0.1403, 0.5051, 0.6874], ["O", 0.7645, 0.8219, 0.9232], ["O", 0.0268, 0.5737, 0.6593], ["O", 0.6532, 0.4069, 0.7032], ["O", 0.7493, 0.7917, 0.7825], ["O", 0.4703, 0.7178, 0.7718], ["O", 0.3176, 0.6423, 0.9616], ["Nb", 0.7904, 0.0051, 0.9247], ["O", 0.6292, 0.8855, 0.9583], ["O", 0.2218, 0.9011, 0.8542], ["O", 0.6157, 0.043, 0.7678], ["O", 0.6831, 0.2494, 0.8782], ["O", 0.3489, 0.1539, 0.6615], ["O", 0.3346, 0.798, 0.9195], ["O", 0.6973, 0.4572, 0.8405], ["O", 0.3358, 0.9685, 0.7082], ["O", 0.1612, 0.5009, 0.9182], ["Al", 0.8659, 0.23, 0.7254], ["Al", 0.6659, 0.1412, 0.6728], ["O", 0.8362, 0.6877, 0.6609], ["Nb", 0.5895, 0.3792, 0.7416], ["O", 0.5519, 0.5768, 0.8144], ["Al", 0.6223, 0.684, 0.9048], ["Al", 0.768, 0.3481, 0.848], ["O", 0.0061, 0.0391, 0.6582], ["Al", 0.2856, 0.2076, 0.732], ["O", 0.4289, 0.1938, 0.7481], ["Al", 0.4826, 0.9, 0.9425], ["O", 0.4003, 0.3857, 0.8568], ["O", 0.1116, 0.3332, 0.6578], ["O", 0.9858, 0.1257, 0.9171], ["Al", 0.5092, 0.3129, 0.6762], ["O", 0.8248, 0.1662, 0.6575], ["Al", 0.0027, 0.3501, 0.9441], ["O", 0.1915, 0.5078, 0.7848], ["O", 0.1411, 0.3846, 0.8364], ["O", 0.2897, 0.169, 0.961], ["Al", 0.2337, 0.2903, 0.8422], ["O", 0.9679, 0.1535, 0.8019], ["O", 0.145, 0.8628, 0.6577], ["Al", 0.4809, 0.3905, 0.9231], ["Al", 0.1753, 0.6629, 0.9429], ["Al", 0.5777, 0.6533, 0.779], ["O", 0.9692, 0.3751, 0.7025], ["Al", 0.8463, 0.3581, 0.7847], ["O", 0.7452, 0.9894, 0.8849], ["Al", 0.3112, 0.4975, 0.9378], ["O", 0.0151, 0.9682, 0.9575], ["O", 0.7533, 0.2474, 0.815], ["O", 0.6439, 0.7234, 0.8656], ["O", 0.479, 0.0112, 0.8203], ["O", 0.4291, 0.9806, 0.9662], ["Al", 0.6415, 0.0642, 0.8075], ["Al", 0.4293, 0.4933, 0.6919], ["Al", 0.513, 0.7988, 0.6766], ["O", 0.5135, 0.2548, 0.9188], ["O", 0.9225, 0.2894, 0.7611], ["Al", 0.2282, 0.0055, 0.6833], ["O", 0.0434, 0.6578, 0.9155], ["Nb", 0.6765, 0.2449, 0.92], ["O", 0.2995, 0.3329, 0.9147], ["O", 0.4852, 0.4466, 0.6579], ["O", 0.9687, 0.5061, 0.8039], ["Nb", 0.1263, 0.307, 0.7832], ["O", 0.6255, 0.266, 0.6568], ["O", 0.1548, 0.3351, 0.9586], ["O", 0.1435, 0.1305, 0.8599], ["O", 0.7075, 0.3275, 0.9587], ["O", 0.8939, 0.3571, 0.9147], ["O", 0.8647, 0.1764, 0.9581], ["O", 0.1617, 0.0057, 0.9093], ["O", 0.6812, 0.1515, 0.7123], ["Nb", 0.8909, 0.9511, 0.7985], ["O", 0.9926, 0.99, 0.7634], ["Nb", 0.0868, 0.9419, 0.8652], ["O", 0.9363, 0.1266, 0.7112], ["Al", 0.3121, 0.6954, 0.7793], ["O", 0.7325, 0.385, 0.7632], ["O", 0.9495, 0.8019, 0.8902], ["Al", 0.028, 0.5115, 0.8946], ["O", 0.3486, 0.672, 0.6597], ["O", 0.0507, 0.7817, 0.7104], ["O", 0.1897, 0.6218, 0.8692], ["O", 0.2608, 0.7238, 0.8152], ["O", 0.9464, 0.4587, 0.8588], ["Al", 0.6406, 0.8795, 0.8562], ["Al", 0.9998, 0.7112, 0.6754], ["O", 0.1946, 0.6537, 0.7118], ["Nb", 0.4973, 0.9887, 0.736], ["O", 0.5224, 0.8719, 0.7133], ["Al", 0.9753, 0.9917, 0.7243], ["O", 0.7118, 0.9592, 0.8216], ["O", 0.4579, 0.8228, 0.8622], ["O", 0.8405, 0.8446, 0.7105], ["O", 0.3122, 0.8334, 0.7563], ["O", 0.4075, 0.334, 0.7072], ["O", 0.5584, 0.6651, 0.6942], ["O", 0.0339, 0.5053, 0.9633], ["O", 0.8511, 0.6767, 0.9569], ["O", 0.1565, 0.0667, 0.7113], ["Al", 0.9775, 0.1678, 0.6729], ["O", 0.6751, 0.8392, 0.657], ["Nb", 0.1676, 0.1512, 0.9316], ["Nb", 0.9934, 0.7955, 0.9329], ["O", 0.1857, 0.2724, 0.7483], ["O", 0.466, 0.4848, 0.9549], ["O", 0.2546, 0.2797, 0.8038]]}, "structure_after_r2scan": {"lattice_angstrom": [[9.567, 5.524, 0.0], [-9.567, 5.524, 0.0], [0.0, 0.0, 45.347]], "sites_fractional": [["Ga", 0.0032, 0.509, 0.62], ["Ga", 0.1674, 0.8376, 0.6185], ["Ga", 0.0027, 0.0037, 0.6194], ["Ga", 0.1633, 0.3339, 0.6187], ["Ga", 0.3371, 0.6686, 0.6194], ["Ga", 0.3359, 0.1658, 0.62], ["Ga", 0.4985, 0.4952, 0.6185], ["Ga", 0.6713, 0.8373, 0.6172], ["Ga", 0.5029, 0.9948, 0.6194], ["Ga", 0.6658, 0.3262, 0.6173], ["Ga", 0.831, 0.6688, 0.6196], ["Ga", 0.8352, 0.1682, 0.6162], ["N", 0.1713, 0.6719, 0.6049], ["N", 0.3377, 0.0005, 0.6056], ["N", 0.1724, 0.1705, 0.6051], ["N", 0.333, 0.4991, 0.6054], ["N", 0.5019, 0.8315, 0.6039], ["N", 0.5009, 0.3303, 0.6044], ["N", 0.6647, 0.6645, 0.6051], ["N", 0.8372, 0.0025, 0.6034], ["N", 0.6661, 0.1619, 0.6035], ["N", 0.8317, 0.5005, 0.6062], ["N", 0.9982, 0.8341, 0.6047], ["N", 0.9991, 0.3404, 0.6041], ["Ga", 0.1676, 0.6675, 0.5618], ["Ga", 0.3343, 0.0003, 0.562], ["Ga", 0.1677, 0.1673, 0.5619], ["Ga", 0.3331, 0.5, 0.5619], ["Ga", 0.4999, 0.8331, 0.5613], ["Ga", 0.4995, 0.3325, 0.5614], ["Ga", 0.6665, 0.6662, 0.5617], ["Ga", 0.8342, 0.0003, 0.561], ["Ga", 0.6662, 0.1654, 0.5609], ["Ga", 0.8336, 0.5004, 0.5621], ["Ga", 0.9995, 0.8337, 0.5617], ["Ga", 0.0001, 0.3349, 0.5613], ["N", 0.0, 0.5, 0.5473], ["N", 0.1667, 0.8333, 0.5473], ["N", 0.0, 0.0, 0.5473], ["N", 0.1667, 0.3333, 0.5473], ["N", 0.3333, 0.6667, 0.5473], ["N", 0.3333, 0.1667, 0.5473], ["N", 0.5, 0.5, 0.5473], ["N", 0.6667, 0.8333, 0.5473], ["N", 0.5, 0.0, 0.5473], ["N", 0.6667, 0.3333, 0.5473], ["N", 0.8333, 0.6667, 0.5473], ["N", 0.8333, 0.1667, 0.5473], ["Ga", 0.0, 0.5, 0.5042], ["Ga", 0.1667, 0.8333, 0.5042], ["Ga", 0.0, 0.0, 0.5042], ["Ga", 0.1667, 0.3333, 0.5042], ["Ga", 0.3333, 0.6667, 0.5042], ["Ga", 0.3333, 0.1667, 0.5042], ["Ga", 0.5, 0.5, 0.5042], ["Ga", 0.6667, 0.8333, 0.5042], ["Ga", 0.5, 0.0, 0.5042], ["Ga", 0.6667, 0.3333, 0.5042], ["Ga", 0.8333, 0.6667, 0.5042], ["Ga", 0.8333, 0.1667, 0.5042], ["N", 0.1667, 0.6667, 0.4901], ["N", 0.3333, 1.0, 0.4901], ["N", 0.1667, 0.1667, 0.4901], ["N", 0.3333, 0.5, 0.4901], ["N", 0.5, 0.8333, 0.4901], ["N", 0.5, 0.3333, 0.4901], ["N", 0.6667, 0.6667, 0.4901], ["N", 0.8333, 1.0, 0.4901], ["N", 0.6667, 0.1667, 0.4901], ["N", 0.8333, 0.5, 0.4901], ["N", 0.0, 0.8333, 0.4901], ["N", 1.0, 0.3333, 0.4901], ["Ga", 0.1667, 0.6667, 0.4469], ["Ga", 0.3333, 1.0, 0.4469], ["Ga", 0.1667, 0.1667, 0.4469], ["Ga", 0.3333, 0.5, 0.4469], ["Ga", 0.5, 0.8333, 0.4469], ["Ga", 0.5, 0.3333, 0.4469], ["Ga", 0.6667, 0.6667, 0.4469], ["Ga", 0.8333, 1.0, 0.4469], ["Ga", 0.6667, 0.1667, 0.4469], ["Ga", 0.8333, 0.5, 0.4469], ["Ga", 0.0, 0.8333, 0.4469], ["Ga", 1.0, 0.3333, 0.4469], ["N", 0.0, 0.5, 0.4328], ["N", 0.1667, 0.8333, 0.4328], ["N", 0.0, 0.0, 0.4328], ["N", 0.1667, 0.3333, 0.4328], ["N", 0.3333, 0.6667, 0.4328], ["N", 0.3333, 0.1667, 0.4328], ["N", 0.5, 0.5, 0.4328], ["N", 0.6667, 0.8333, 0.4328], ["N", 0.5, 0.0, 0.4328], ["N", 0.6667, 0.3333, 0.4328], ["N", 0.8333, 0.6667, 0.4328], ["N", 0.8333, 0.1667, 0.4328], ["Ga", 0.0, 0.5, 0.3896], ["Ga", 0.1667, 0.8333, 0.3896], ["Ga", 0.0, 0.0, 0.3896], ["Ga", 0.1667, 0.3333, 0.3896], ["Ga", 0.3333, 0.6667, 0.3896], ["Ga", 0.3333, 0.1667, 0.3896], ["Ga", 0.5, 0.5, 0.3896], ["Ga", 0.6667, 0.8333, 0.3896], ["Ga", 0.5, 0.0, 0.3896], ["Ga", 0.6667, 0.3333, 0.3896], ["Ga", 0.8333, 0.6667, 0.3896], ["Ga", 0.8333, 0.1667, 0.3896], ["N", 0.1667, 0.6667, 0.3755], ["N", 0.3333, 1.0, 0.3755], ["N", 0.1667, 0.1667, 0.3755], ["N", 0.3333, 0.5, 0.3755], ["N", 0.5, 0.8333, 0.3755], ["N", 0.5, 0.3333, 0.3755], ["N", 0.6667, 0.6667, 0.3755], ["N", 0.8333, 1.0, 0.3755], ["N", 0.6667, 0.1667, 0.3755], ["N", 0.8333, 0.5, 0.3755], ["N", 0.0, 0.8333, 0.3755], ["N", 1.0, 0.3333, 0.3755], ["H", 0.3333, 1.0, 0.353], ["H", 0.1667, 0.1667, 0.353], ["H", 0.3333, 0.5, 0.353], ["H", 0.5, 0.8333, 0.353], ["H", 0.6667, 0.6667, 0.353], ["H", 0.6667, 0.1667, 0.353], ["H", 0.8333, 0.5, 0.353], ["H", 0.0, 0.8333, 0.353], ["H", 1.0, 0.3333, 0.353], ["Ga", 0.0016, 0.5032, 0.0024], ["Ga", 0.1684, 0.8342, 0.0014], ["Ga", 0.0019, 0.9957, 0.999], ["Ga", 0.1643, 0.3323, 0.0006], ["Ga", 0.332, 0.6627, 0.0024], ["Ga", 0.3311, 0.1654, 0.0006], ["Ga", 0.4973, 0.4973, 0.9968], ["Ga", 0.6594, 0.8406, 0.9969], ["Ga", 0.4939, 0.0026, 0.0029], ["Ga", 0.6725, 0.3319, 0.9977], ["Ga", 0.8338, 0.6675, 0.9988], ["Ga", 0.8337, 0.1662, 0.9988], ["N", 0.1691, 0.6694, 0.0159], ["N", 0.3259, 0.0017, 0.0165], ["N", 0.1624, 0.1652, 0.0142], ["N", 0.3343, 0.4953, 0.0144], ["N", 0.4968, 0.8332, 0.015], ["N", 0.5038, 0.3341, 0.0118], ["N", 0.664, 0.6698, 0.0102], ["N", 0.8337, 0.9975, 0.0121], ["N", 0.6692, 0.1666, 0.0142], ["N", 0.8323, 0.5023, 0.0139], ["N", 0.9984, 0.8307, 0.0143], ["N", 0.9982, 0.332, 0.0148], ["Ga", 0.1673, 0.6675, 0.0581], ["Ga", 0.3318, 0.0002, 0.0583], ["Ga", 0.1657, 0.1662, 0.057], ["Ga", 0.3337, 0.4988, 0.0572], ["Ga", 0.5002, 0.8333, 0.0575], ["Ga", 0.5012, 0.3339, 0.056], ["Ga", 0.666, 0.6674, 0.0555], ["Ga", 0.8334, 0.9996, 0.056], ["Ga", 0.668, 0.1676, 0.057], ["Ga", 0.8327, 0.5004, 0.0569], ["Ga", 0.9997, 0.8331, 0.0571], ["Ga", 0.9996, 0.3326, 0.0573], ["N", 0.0, 0.5, 0.0714], ["N", 0.1667, 0.8333, 0.0714], ["N", 0.0, 0.0, 0.0714], ["N", 0.1667, 0.3333, 0.0714], ["N", 0.3333, 0.6667, 0.0714], ["N", 0.3333, 0.1667, 0.0714], ["N", 0.5, 0.5, 0.0714], ["N", 0.6667, 0.8333, 0.0714], ["N", 0.5, 0.0, 0.0714], ["N", 0.6667, 0.3333, 0.0714], ["N", 0.8333, 0.6667, 0.0714], ["N", 0.8333, 0.1667, 0.0714], ["Ga", 0.0, 0.5, 0.1145], ["Ga", 0.1667, 0.8333, 0.1145], ["Ga", 0.0, 0.0, 0.1145], ["Ga", 0.1667, 0.3333, 0.1145], ["Ga", 0.3333, 0.6667, 0.1145], ["Ga", 0.3333, 0.1667, 0.1145], ["Ga", 0.5, 0.5, 0.1145], ["Ga", 0.6667, 0.8333, 0.1145], ["Ga", 0.5, 0.0, 0.1145], ["Ga", 0.6667, 0.3333, 0.1145], ["Ga", 0.8333, 0.6667, 0.1145], ["Ga", 0.8333, 0.1667, 0.1145], ["N", 0.1667, 0.6667, 0.1287], ["N", 0.3333, 1.0, 0.1287], ["N", 0.1667, 0.1667, 0.1287], ["N", 0.3333, 0.5, 0.1287], ["N", 0.5, 0.8333, 0.1287], ["N", 0.5, 0.3333, 0.1287], ["N", 0.6667, 0.6667, 0.1287], ["N", 0.8333, 1.0, 0.1287], ["N", 0.6667, 0.1667, 0.1287], ["N", 0.8333, 0.5, 0.1287], ["N", 0.0, 0.8333, 0.1287], ["N", 1.0, 0.3333, 0.1287], ["Ga", 0.1667, 0.6667, 0.1718], ["Ga", 0.3333, 1.0, 0.1718], ["Ga", 0.1667, 0.1667, 0.1718], ["Ga", 0.3333, 0.5, 0.1718], ["Ga", 0.5, 0.8333, 0.1718], ["Ga", 0.5, 0.3333, 0.1718], ["Ga", 0.6667, 0.6667, 0.1718], ["Ga", 0.8333, 1.0, 0.1718], ["Ga", 0.6667, 0.1667, 0.1718], ["Ga", 0.8333, 0.5, 0.1718], ["Ga", 0.0, 0.8333, 0.1718], ["Ga", 1.0, 0.3333, 0.1718], ["N", 0.0, 0.5, 0.1859], ["N", 0.1667, 0.8333, 0.1859], ["N", 0.0, 0.0, 0.1859], ["N", 0.1667, 0.3333, 0.1859], ["N", 0.3333, 0.6667, 0.1859], ["N", 0.3333, 0.1667, 0.1859], ["N", 0.5, 0.5, 0.1859], ["N", 0.6667, 0.8333, 0.1859], ["N", 0.5, 0.0, 0.1859], ["N", 0.6667, 0.3333, 0.1859], ["N", 0.8333, 0.6667, 0.1859], ["N", 0.8333, 0.1667, 0.1859], ["Ga", 0.0, 0.5, 0.2291], ["Ga", 0.1667, 0.8333, 0.2291], ["Ga", 0.0, 0.0, 0.2291], ["Ga", 0.1667, 0.3333, 0.2291], ["Ga", 0.3333, 0.6667, 0.2291], ["Ga", 0.3333, 0.1667, 0.2291], ["Ga", 0.5, 0.5, 0.2291], ["Ga", 0.6667, 0.8333, 0.2291], ["Ga", 0.5, 0.0, 0.2291], ["Ga", 0.6667, 0.3333, 0.2291], ["Ga", 0.8333, 0.6667, 0.2291], ["Ga", 0.8333, 0.1667, 0.2291], ["N", 0.1667, 0.6667, 0.2432], ["N", 0.3333, 1.0, 0.2432], ["N", 0.1667, 0.1667, 0.2432], ["N", 0.3333, 0.5, 0.2432], ["N", 0.5, 0.8333, 0.2432], ["N", 0.5, 0.3333, 0.2432], ["N", 0.6667, 0.6667, 0.2432], ["N", 0.8333, 1.0, 0.2432], ["N", 0.6667, 0.1667, 0.2432], ["N", 0.8333, 0.5, 0.2432], ["N", 0.0, 0.8333, 0.2432], ["N", 1.0, 0.3333, 0.2432], ["H", 0.3333, 1.0, 0.2657], ["H", 0.1667, 0.1667, 0.2657], ["H", 0.3333, 0.5, 0.2657], ["H", 0.5, 0.8333, 0.2657], ["H", 0.6667, 0.6667, 0.2657], ["H", 0.6667, 0.1667, 0.2657], ["H", 0.8333, 0.5, 0.2657], ["H", 0.0, 0.8333, 0.2657], ["H", 1.0, 0.3333, 0.2657], ["Nb", 0.1292, 0.5388, 0.8308], ["Al", 0.3646, 0.8786, 0.8396], ["Al", 0.3599, 0.7122, 0.8911], ["O", 0.449, 0.6364, 0.9091], ["O", 0.6367, 0.0637, 0.9218], ["Al", 0.7425, 0.7575, 0.6831], ["Nb", 0.5946, 0.5318, 0.8507], ["O", 0.6188, 0.5299, 0.8997], ["Al", 0.209, 0.8001, 0.7251], ["O", 0.1517, 0.8019, 0.9606], ["O", 0.2733, 0.4595, 0.7026], ["O", 0.5365, 0.9784, 0.6597], ["O", 0.5783, 0.5193, 0.7557], ["O", 0.9801, 0.9093, 0.8301], ["Nb", 0.1486, 0.5068, 0.6877], ["O", 0.7664, 0.8295, 0.9241], ["O", 0.0317, 0.574, 0.6597], ["O", 0.6674, 0.4196, 0.7022], ["O", 0.7578, 0.7907, 0.7857], ["O", 0.4802, 0.7154, 0.7708], ["O", 0.3217, 0.6421, 0.9622], ["Nb", 0.7981, 0.0136, 0.9246], ["O", 0.6356, 0.8991, 0.9586], ["O", 0.229, 0.9033, 0.8545], ["O", 0.6182, 0.0472, 0.7685], ["O", 0.6944, 0.2709, 0.8783], ["O", 0.3545, 0.157, 0.6618], ["O", 0.3469, 0.8066, 0.9205], ["O", 0.7219, 0.4795, 0.8401], ["O", 0.3346, 0.9637, 0.7081], ["O", 0.1706, 0.5072, 0.9185], ["Al", 0.8743, 0.2354, 0.7259], ["Al", 0.6712, 0.1434, 0.6733], ["O", 0.8388, 0.6885, 0.6615], ["Nb", 0.608, 0.3823, 0.7407], ["O", 0.5495, 0.5758, 0.8152], ["Al", 0.6304, 0.6915, 0.9047], ["Al", 0.7833, 0.3627, 0.8476], ["O", 0.0117, 0.0421, 0.6583], ["Al", 0.2998, 0.2043, 0.7321], ["O", 0.4488, 0.1874, 0.7458], ["Al", 0.495, 0.9208, 0.9422], ["O", 0.4206, 0.3834, 0.8585], ["O", 0.1146, 0.3357, 0.6577], ["O", 0.9952, 0.1291, 0.9179], ["Al", 0.518, 0.318, 0.6761], ["O", 0.8291, 0.1674, 0.6578], ["Al", 0.0097, 0.3551, 0.9443], ["O", 0.2058, 0.5068, 0.7865], ["O", 0.1661, 0.3966, 0.8397], ["O", 0.2971, 0.1752, 0.9611], ["Al", 0.2515, 0.2959, 0.8448], ["O", 0.9835, 0.1644, 0.805], ["O", 0.145, 0.8623, 0.6588], ["Al", 0.489, 0.3991, 0.9228], ["Al", 0.1844, 0.6666, 0.9434], ["Al", 0.5874, 0.6524, 0.7797], ["O", 0.9781, 0.383, 0.7038], ["Al", 0.8631, 0.3632, 0.7849], ["O", 0.7585, 0.9984, 0.8844], ["Al", 0.3182, 0.5013, 0.9382], ["O", 0.026, 0.9738, 0.9579], ["O", 0.7623, 0.2566, 0.8152], ["O", 0.653, 0.7307, 0.8655], ["O", 0.4879, 0.0196, 0.8215], ["O", 0.4487, 0.0084, 0.9655], ["Al", 0.6489, 0.074, 0.808], ["Al", 0.437, 0.4953, 0.6929], ["Al", 0.5168, 0.8019, 0.6777], ["O", 0.5211, 0.2627, 0.9196], ["O", 0.9322, 0.2862, 0.7617], ["Al", 0.2341, 0.0075, 0.6832], ["O", 0.0551, 0.6644, 0.9158], ["Nb", 0.6863, 0.2571, 0.9199], ["O", 0.3072, 0.3397, 0.9147], ["O", 0.4922, 0.4512, 0.6585], ["O", 0.9852, 0.5088, 0.8044], ["Nb", 0.1423, 0.3053, 0.7846], ["O", 0.6313, 0.2683, 0.6572], ["O", 0.161, 0.3389, 0.9587], ["O", 0.156, 0.1375, 0.8628], ["O", 0.7184, 0.3369, 0.9588], ["O", 0.9044, 0.3637, 0.9147], ["O", 0.8708, 0.1821, 0.9583], ["O", 0.1757, 0.0085, 0.9101], ["O", 0.6898, 0.1594, 0.7126], ["Nb", 0.8953, 0.9579, 0.8001], ["O", 0.9932, 0.001, 0.7641], ["Nb", 0.0975, 0.9478, 0.8662], ["O", 0.9448, 0.1327, 0.7111], ["Al", 0.324, 0.6959, 0.7794], ["O", 0.7522, 0.3902, 0.7619], ["O", 0.9585, 0.8111, 0.8913], ["Al", 0.0398, 0.518, 0.8949], ["O", 0.3543, 0.6736, 0.6601], ["O", 0.0483, 0.7622, 0.7123], ["O", 0.2032, 0.6321, 0.8697], ["O", 0.2777, 0.7277, 0.8155], ["O", 0.9619, 0.4641, 0.8589], ["Al", 0.6511, 0.8874, 0.8564], ["Al", 0.0008, 0.708, 0.6765], ["O", 0.2138, 0.6556, 0.7124], ["Nb", 0.5013, 0.9971, 0.7367], ["O", 0.529, 0.8814, 0.7135], ["Al", 0.9814, 0.9982, 0.725], ["O", 0.7209, 0.9688, 0.8216], ["O", 0.4699, 0.8328, 0.8631], ["O", 0.8499, 0.8499, 0.7106], ["O", 0.3192, 0.8349, 0.7569], ["O", 0.4197, 0.336, 0.708], ["O", 0.5634, 0.6683, 0.6959], ["O", 0.0404, 0.5095, 0.9636], ["O", 0.8624, 0.6857, 0.9573], ["O", 0.1629, 0.0647, 0.7122], ["Al", 0.9826, 0.1702, 0.6728], ["O", 0.6774, 0.8389, 0.6577], ["Nb", 0.1775, 0.1561, 0.9313], ["Nb", 0.0075, 0.8034, 0.9337], ["O", 0.2087, 0.2727, 0.7501], ["O", 0.4719, 0.4892, 0.9552], ["O", 0.2672, 0.2792, 0.8064]]}, "definitions": "The barrier for holes is the channel's valence edge less the insulator's, and that for electrons is the insulator's conduction edge less the channel's. By our own rule, the glass's valence edge passes over one filled level for every 20 anions, which in oxides usually puts it 0.2 to 0.7 eV under the highest, and with nitrogen can put it further. Its conduction edge passes over up to as many empty levels that are spread over fewer than ten atoms.", "run_times": ["r²SCAN and HSE06 on the channel's crystal (4 atoms): 11 s on 16 vCPUs (Intel Xeon).", "melt, quench and vibrations of the glass with PET-MAD, 6 runs (112 atoms): 2,189 to 4,916 s each on 4 vCPUs (AMD EPYC).", "r²SCAN relaxation of the glass in the DFT code, 6 runs (112 atoms): 214 to 673 s each on 16 vCPUs (AMD EPYC, Intel Xeon).", "levels of the glass in the DFT code, once with HSE06 and twice with dielectric-dependent PBE0, 6 runs (112 atoms): 176 to 560 s each on 16 vCPUs (AMD EPYC, Intel Xeon).", "melt and quench of the insulator on the channel with PET-MAD, 10 runs (289 atoms): 715 to 1,862 s each on 16 vCPUs (AMD EPYC, Intel Xeon).", "r²SCAN relaxation of the stack in the DFT code, 10 runs (379 atoms): 318 to 769 s each on 16 vCPUs (AMD EPYC, Intel Xeon)."]}